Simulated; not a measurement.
{"formula": "Ca5Ge3O11", "space_group": "P-1", "property": "core-level shift in X-ray photoemission", "of": {"line": "O 1s", "reference": "IrO₂, in space group 136"}, "method": {"name": "r²SCAN without spin–orbit coupling, with a core electron taken out of one atom in a supercell of 76 atoms, and the valence electrons relaxed (ΔSCF). Our own script subtracts the reference crystal's result", "program": "VASP 6.6.1, with our DFT code and pydefect 0.10.1 for a charged supercell's images", "known_error": "In our tests on 16 lines of oxides with a gap, 11 shifts were 0.4 to 1.5 eV above the measured ones, by 1.1 on average, and the others, which were Ti's and those of the narrow-gap Bi₂O₂Se, were up to 0.8 below them."}, "notes": ["The hole leaves the supercell charged. The screening part includes a correction of +0.63 eV for its periodic images, with the electrons' permittivity of 3.1 to 3.2 that our DFT code gives in r²SCAN.", "Counted from the valence band's top, as the known error's measurements of such crystals are too, a shift tells as much of that top as of the atom's charge. Counted from the Fermi level, as most spectra are, the line would lie higher by up to that top's real distance from the conduction band. The top is r²SCAN's, whose error differs between kinds of state, so a small shift between two crystals with unlike tops may be the functional's.", "The sites of O are numbered as the structure lists them, and a value without a site is the mean over its atoms.", "A positive shift is a higher binding energy than the reference's. The initial-state part is from the level's depth in the ground state, and the screening part is positive where the hole is screened less well than in the reference. Satellites, vibrations and surfaces are left out.", "The level's depth is from the crystal's own cell, and the screening part from two runs of the supercell with the same settings, with the hole and without. There the hole's atom is a species of its own, and the others may have softer PAW files.", "The reference was calculated at its measured structure.", "The remaining notes are on the crystal's structure and ground state.", "The gap in r²SCAN is typically 20 to 30% too narrow, by our tests."], "values": {"binding_energy_from_the_valence_band_top_eV": 528.45, "binding_energy_shift_eV": -1.55, "initial_state_part_eV": -3.63, "screening_part_eV": 2.08, "binding_energy_from_the_valence_band_top_by_site_eV": {"O1": 528.05, "O2": 528.73, "O3": 528.08, "O4": 528.49, "O5": 528.35, "O6": 528.72, "O7": 528.05, "O8": 529.64, "O9": 527.9, "O10": 528.44, "O11": 528.5}, "binding_energy_shift_by_site_eV": {"O1": -1.95, "O2": -1.27, "O3": -1.92, "O4": -1.51, "O5": -1.65, "O6": -1.28, "O7": -1.95, "O8": -0.36, "O9": -2.1, "O10": -1.56, "O11": -1.5}, "initial_state_part_by_site_eV": {"O1": -4.04, "O2": -3.4, "O3": -4.0, "O4": -3.56, "O5": -3.67, "O6": -3.42, "O7": -4.04, "O8": -2.47, "O9": -4.09, "O10": -3.59, "O11": -3.61}, "screening_part_by_site_eV": {"O1": 2.09, "O2": 2.13, "O3": 2.08, "O4": 2.05, "O5": 2.02, "O6": 2.14, "O7": 2.09, "O8": 2.11, "O9": 1.99, "O10": 2.03, "O11": 2.11}, "counted_from": "the valence band's top", "reference_counted_from": "the Fermi level"}, "structure": {"cell": {"a": 6.96, "b": 6.981, "c": 11.019, "alpha": 85.45, "beta": 84.47, "gamma": 77.53}, "sites": [["Ca", "2i", 0.0032, 0.0325, 0.2431], ["Ca", "2i", 0.0747, 0.4506, 0.7536], ["Ca", "2i", 0.2887, 0.7009, 0.0044], ["Ca", "2i", 0.318, 0.6743, 0.4931], ["Ca", "2i", 0.4596, 0.0947, 0.7681], ["Ge", "2i", 0.1939, 0.1828, 0.4636], ["Ge", "2i", 0.2059, 0.2142, 0.0159], ["Ge", "2i", 0.4542, 0.4263, 0.2675], ["O", "2i", 0.0107, 0.6859, 0.8946], ["O", "2i", 0.0251, 0.7118, 0.6051], ["O", "2i", 0.1319, 0.1533, 0.8766], ["O", "2i", 0.1645, 0.1579, 0.621], ["O", "2i", 0.248, 0.5779, 0.2117], ["O", "2i", 0.2834, 0.9664, 0.3873], ["O", "2i", 0.2924, 0.9941, 0.1025], ["O", "2i", 0.3658, 0.3414, 0.4237], ["O", "2i", 0.3742, 0.3612, 0.9633], ["O", "2i", 0.3991, 0.7788, 0.7956], ["O", "2i", 0.4085, 0.4274, 0.6696]], "relaxed_in": "r²SCAN", "starting_structure": "a measured one from the Crystallography Open Database"}, "ground_state": {"method": "r²SCAN", "program": "our DFT code", "energy_above_hull_meV_per_atom": 10, "magnetic_order": "none"}, "run_times": {"this_property": ["Our DFT code, r²SCAN DFPT permittivity and Born charges with their ground state (38 atoms, 18 k-points, further k-points of its own for the field's response): 39 s on 16 vCPUs (AMD EPYC).", "pydefect, image-charge correction: 2 s on 4 vCPUs (Intel Xeon).", "Its runs, timed or not, include those on its reference."]}}